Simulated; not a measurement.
{"formula": "K3NpO4(O2)", "space_group": "P2_1/c", "property": "spin–orbit splittings at the band edges", "method": {"name": "r²SCAN with spin–orbit coupling", "program": "dft", "known_error": "In our tests on 11 semiconductors with no atom heavier than tellurium, r²SCAN's split-off energies were typically 5% under the measured ones (in Carrier and Wei, arXiv:cond-mat/0403409), while its gaps are usually too narrow, and its spin splittings have had only one test against measurement (Sakano et al., arXiv:1205.3005)."}, "notes": ["The bands, and so the gap, were made self-consistent with spin–orbit coupling, with no atom moved.", "The crystal has an inversion, which with time reversal keeps every level twofold, so no band's spins are split.", "Coordinates of k are in the reciprocal axes of the conventional cell.", "The remaining notes are on the crystal's structure and ground state.", "Where empty 5f levels set the gap, that in r²SCAN can be far narrower than a hybrid functional's, and we haven't tested it against measurement."], "structure": {"cell": {"a": 5.374, "b": 6.542, "c": 10.989, "beta": 118.33}, "sites": [["K", "2a", 0, 0, 0], ["K", "4e", 0.2683, 0.0434, 0.7645], ["Np", "2d", 0.5, 0, 0.5], ["O", "4e", 0.0861, 0.5884, 0.0046], ["O", "4e", 0.2913, 0.0309, 0.3012], ["O", "4e", 0.4731, 0.2162, 0.0194]], "relaxed_in": "r²SCAN", "starting_structure": "a calculated one from the Alexandria database"}, "values": {"r²SCAN_gap_without_the_coupling_eV": 0.87, "r²SCAN_gap_with_the_coupling_eV": 0.78, "valence_top_at": "zone-boundary point k = (0.5, 0.5, −0.5)", "conduction_bottom_at": "Γ", "valence_spin_splitting_meV": 0, "valence_spin_splitting_coefficient_α_eV_Å": 0, "conduction_spin_splitting_meV": 0, "conduction_spin_splitting_coefficient_α_eV_Å": 0}, "ground_state": {"method": "r²SCAN", "program": "dft", "energy_above_hull_meV_per_atom": 40, "magnetic_order": "none"}, "notes_on_the_results": {"notes": ["Without the coupling, neither edge is a threefold level that lies clear of the other bands, so no split-off energy is given."]}, "run_times": {"this_property": ["r²SCAN+SOC single point with band energies (20 atoms, 48 k-points, with a search for the band edges over many further k-points): 14 min on 16 vCPUs (Intel Xeon)."]}}